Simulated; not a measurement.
{"series": "A metal's adatom takes a ligand from the terrace and desorbs (the metal and its face: W on W(110); the element that it takes: Cl; the atoms of that element that it already has: 3; the atoms of that element on the cell's terrace: 1)", "what_changes": "its other ligands, which are O atoms", "about": "These values are gathered from the members' own records, and the series may have further members that aren't given here. A pair of members is compared in the methods that have both. The methods disagree on it if two put it in opposite orders, each by more than any stated margin, and it's otherwise too close to tell if one is within that margin. Signs are counted likewise. A percentage is null where the mean size is within the margin. Agreement between methods doesn't show that they're right.", "quantities": [{"quantity": "the reaction energy of the ligand's uptake, to the lowest adsorbed product found, in eV", "methods_and_checks": ["Plane-wave PAW DFT on slabs in the DFT code, with no zero-point terms. A learned potential proposed the structures, r²SCAN+rVV10 converged them, and any other method is a single point on those. This sort of step hasn't been checked against measurements. In a related check of 14 measured bonds of H, O, Cl and I atoms to metals, r²SCAN+rVV10 overbound by a mean 12% (28% in the four with a halogen), where RPBE erred by 5%. RPBE has no dispersion term, so can put a state that dispersion binds, as it does a large adsorbed molecule, far too high. The methods' agreement is therefore also counted without it."], "members": [{"member": "0", "note": "Its own record lists a doubt.", "r²SCAN+rVV10": 0.59, "rev-vdW-DF2": 0.55, "RPBE": 0.81}, {"member": "1", "note": "Its own record lists a doubt. It counts from a form of the surface 0.27 eV below the prepared one.", "r²SCAN+rVV10": 1.69, "rev-vdW-DF2": 1.66, "RPBE": 1.91}], "agreement": {"margin": 0.03, "all methods but RPBE": {"on_each_member's_sign": {"agree": 2, "disagree": 0}, "on_each_pair's_order": {"agree": 1, "disagree": 0}}, "all methods": {"on_each_member's_sign": {"agree": 2, "disagree": 0}, "on_each_pair's_order": {"agree": 1, "disagree": 0}}, "rev-vdW-DF2 against r²SCAN+rVV10": {"on_each_member's_sign": {"agree": 2, "disagree": 0}, "on_each_pair's_order": {"agree": 1, "disagree": 0}, "mean_difference": -0.035, "mean_absolute_difference_as_percent_of_the_mean_size": 3.1, "mean_absolute_difference_in_changes_between_members_as_percent_of_their_mean_size": 0.9}, "RPBE against r²SCAN+rVV10": {"on_each_member's_sign": {"agree": 2, "disagree": 0}, "on_each_pair's_order": {"agree": 1, "disagree": 0}, "mean_difference": 0.22, "mean_absolute_difference_as_percent_of_the_mean_size": 19.3, "mean_absolute_difference_in_changes_between_members_as_percent_of_their_mean_size": 0.0}}}, {"quantity": "the desorption energy of the lowest adsorbed product found, in eV", "methods_and_checks": ["Plane-wave PAW DFT on slabs in the DFT code, with no zero-point terms. A learned potential proposed the structures, r²SCAN+rVV10 converged them, and any other method is a single point on those. This sort of step hasn't been checked against measurements. In a related check of 14 measured bonds of H, O, Cl and I atoms to metals, r²SCAN+rVV10 overbound by a mean 12% (28% in the four with a halogen), where RPBE erred by 5%. RPBE has no dispersion term, so can put a state that dispersion binds, as it does a large adsorbed molecule, far too high. The methods' agreement is therefore also counted without it."], "members": [{"member": "0", "note": "Its own record lists a doubt.", "r²SCAN+rVV10": 5.56, "rev-vdW-DF2": 5.4, "RPBE": 3.29}, {"member": "1", "note": "Its own record lists a doubt.", "r²SCAN+rVV10": 4.91, "rev-vdW-DF2": 4.31, "RPBE": 2.12}], "agreement": {"margin": 0.03, "all methods but RPBE": {"on_each_member's_sign": {"agree": 2, "disagree": 0}, "on_each_pair's_order": {"agree": 1, "disagree": 0}}, "all methods": {"on_each_member's_sign": {"agree": 2, "disagree": 0}, "on_each_pair's_order": {"agree": 1, "disagree": 0}}, "rev-vdW-DF2 against r²SCAN+rVV10": {"on_each_member's_sign": {"agree": 2, "disagree": 0}, "on_each_pair's_order": {"agree": 1, "disagree": 0}, "mean_difference": -0.38, "mean_absolute_difference_as_percent_of_the_mean_size": 7.3, "mean_absolute_difference_in_changes_between_members_as_percent_of_their_mean_size": 67.7}, "RPBE against r²SCAN+rVV10": {"on_each_member's_sign": {"agree": 2, "disagree": 0}, "on_each_pair's_order": {"agree": 1, "disagree": 0}, "mean_difference": -2.53, "mean_absolute_difference_as_percent_of_the_mean_size": 48.3, "mean_absolute_difference_in_changes_between_members_as_percent_of_their_mean_size": 80.0}}}, {"quantity": "the reaction energy, to the product in the gas, in eV", "methods_and_checks": ["Plane-wave PAW DFT on slabs in the DFT code, with no zero-point terms. A learned potential proposed the structures, r²SCAN+rVV10 converged them, and any other method is a single point on those. This sort of step hasn't been checked against measurements. In a related check of 14 measured bonds of H, O, Cl and I atoms to metals, r²SCAN+rVV10 overbound by a mean 12% (28% in the four with a halogen), where RPBE erred by 5%. RPBE has no dispersion term, so can put a state that dispersion binds, as it does a large adsorbed molecule, far too high. The methods' agreement is therefore also counted without it."], "members": [{"member": "0", "note": "Its own record lists a doubt.", "r²SCAN+rVV10": 6.16, "rev-vdW-DF2": 5.95, "RPBE": 4.1}, {"member": "1", "note": "Its own record lists a doubt. It counts from a form of the surface 0.27 eV below the prepared one.", "r²SCAN+rVV10": 6.6, "rev-vdW-DF2": 5.97, "RPBE": 4.03}], "agreement": {"margin": 0.03, "all methods but RPBE": {"on_each_member's_sign": {"agree": 2, "disagree": 0}, "on_each_pair's_order": {"agree": 0, "disagree": 0, "too_close_to_tell": 1}}, "all methods": {"on_each_member's_sign": {"agree": 2, "disagree": 0}, "on_each_pair's_order": {"agree": 0, "disagree": 1}}, "rev-vdW-DF2 against r²SCAN+rVV10": {"on_each_member's_sign": {"agree": 2, "disagree": 0}, "on_each_pair's_order": {"agree": 0, "disagree": 0, "too_close_to_tell": 1}, "mean_difference": -0.42, "mean_absolute_difference_as_percent_of_the_mean_size": 6.6, "mean_absolute_difference_in_changes_between_members_as_percent_of_their_mean_size": 95.5}, "RPBE against r²SCAN+rVV10": {"on_each_member's_sign": {"agree": 2, "disagree": 0}, "on_each_pair's_order": {"agree": 0, "disagree": 1}, "mean_difference": -2.31, "mean_absolute_difference_as_percent_of_the_mean_size": 36.3, "mean_absolute_difference_in_changes_between_members_as_percent_of_their_mean_size": 115.9}}}]}